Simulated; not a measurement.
{"formula": "La5Ag4Zn", "space_group": "P4/mmm", "property": "relaxed structure and formation energy", "method": {"name": "r²SCAN", "program": "dft", "known_error": "On alloys and other crystals with few anions or none in our tests, it missed measured formation enthalpies by 0.05 eV per atom and volumes by 1.5% on average. Its competing phases and elements may have used any of our builds. Put on one zero, their energies agreed within 0.13 meV per atom in nine of ten, but about one magnetic run in fifty ended in another state."}, "notes": ["A learned potential took the relaxation's first steps, and DFT finished it. No distortion of lower symmetry was looked for, except any that an order of spins or orbitals brings, so the crystal may be unstable against one.", "The hull is built from a list of measured and predicted phases of these elements, in the same method. Most of those were relaxed by a learned potential and then loosely by DFT, which in a few left the potential's cell as it was.", "In our tests the cohesive energies of 22 transition metals missed by 0.4 eV per atom on average, and a compound carries its elements' errors in proportion.", "The states at the Fermi level are averaged over about 0.1 eV.", "A label such as La1 counts that element's sites, in the structure's order.", "The formation energy is relative to double hcp La, fcc Ag and hcp Zn.", "Our list of phases has no other structure of this formula, so none was compared."], "values": {"formation_energy_eV_per_atom": -0.276, "energy_above_hull_meV_per_atom": 5, "cohesive_energy_eV_per_atom": 3.54, "band_gap_eV": 0.0, "states_at_fermi_level_per_eV_per_atom": 0.77, "unenhanced_sommerfeld_coefficient_mJ_per_K2_per_mol_of_atoms": 1.82, "density_g_per_cm3": 7.19, "volume_Å3_per_atom": 27.5, "magnetic_order": "none", "dimensions_of_bonding": 3, "is_polar": false, "nearest_neighbours_Å": {"La–Zn": 3.24, "La–Ag": 3.3}, "neighbours": {"La1": "8 Ag at 3.30 Å and 6 La (4 at 3.80 and 2 at 3.85 Å)", "La2": "8 Ag (4 at 3.30 and 4 at 3.31 Å) and 6 La (4 at 3.80, 1 at 3.85 and 1 at 3.88 Å)", "La3": "4 Zn at 3.24 Å, 4 Ag at 3.32 Å and 6 La (1 at 3.62, 4 at 3.80 and 1 at 3.88 Å)", "Ag1": "8 La (4 at 3.30 and 4 at 3.31 Å) and 6 Ag (4 at 3.80, 1 at 3.83 and 1 at 3.85 Å)", "Ag2": "8 La (4 at 3.30 and 4 at 3.32 Å), 1 Zn at 3.76 Å and 5 Ag (4 at 3.80 and 1 at 3.85 Å)", "Zn": "8 La at 3.24 Å [cube]"}, "shortest_distances_of_other_pairs_Å": {"Zn–Zn": 3.8}, "lowest_mixture_of_other_formulas": [{"formula": "LaAg", "space_group": "Pnma", "share_of_atoms": 0.8, "formation_energy_eV_per_atom": -0.268, "structure_is_by_analogy": true}, {"formula": "LaZn", "space_group": "Pm-3m", "share_of_atoms": 0.2, "formation_energy_eV_per_atom": -0.329, "structure_is_from": "the Materials Project"}], "energy_above_that_mixture_meV_per_atom": 5}, "structure": {"cell": {"a": 3.797, "c": 19.07}, "sites": [["La", "1a", 0, 0, 0], ["La", "2g", 0, 0, 0.2016], ["La", "2g", 0, 0, 0.4051], ["Ag", "2h", 0.5, 0.5, 0.1005], ["Ag", "2h", 0.5, 0.5, 0.3026], ["Zn", "1d", 0.5, 0.5, 0.5]], "relaxed_in": "r²SCAN", "before_relaxation": {"source": "a calculated one from the Alexandria database", "space_group": "P4/mmm", "cell": {"a": 3.8, "c": 19.187}, "sites": [["La", "1a", 0, 0, 0], ["La", "2g", 0, 0, 0.2021], ["La", "2g", 0, 0, 0.4047], ["Ag", "2h", 0.5, 0.5, 0.1003], ["Ag", "2h", 0.5, 0.5, 0.3028], ["Zn", "1d", 0.5, 0.5, 0.5]]}}, "notes_on_the_results": {"notes": ["The relaxed crystal is itself among the listed phases, one from Alexandria.", "No lower state came from starting with parallel or opposed spins."]}, "run_times": {"relaxation_and_ground_state": ["The learned potential PET-MAD, first guess at the structure, which DFT may not use (10 atoms): 14 s on 4 vCPUs (AMD EPYC).", "r²SCAN single point, 9 runs (10 atoms): from 11 s (162 k-points, light settings) to 36 s (128 k-points, spin-polarised, light settings) on 4 vCPUs (AMD EPYC), summing to 3.2 min.", "r²SCAN single point, 4 runs (20 atoms, spin-polarised, light settings): from 14 s (81 k-points) to 21 s (64 k-points) on 16 vCPUs (AMD EPYC), summing to 66 s.", "r²SCAN relaxation (10 atoms, 144 k-points, 5 steps): 11 s on 16 vCPUs (AMD EPYC).", "r²SCAN single point with band energies (10 atoms, 162 k-points, bands at 111 k-points): 12 s on 16 vCPUs (AMD EPYC).", "Together these used 37 vCPU-minutes."]}}